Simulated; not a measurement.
{"formula": "FeF2", "space_group": "P4_2/mnm", "property": "relaxed structure and ground state", "method": {"name": "revPBE", "program": "dft", "in_general": "The crystal is relaxed with density functional theory in a plane-wave PAW code, using revPBE, a GGA functional, with spin. DFT starts from a learned potential's guess (PET-MAD or PET-OMat) where that lies near the starting structure, and from the starting structure too where the guess goes far. A few collinear magnetic orders are tried wherever a moment survives, and the relaxation keeps the starting symmetry unless such an order lowers it. All this is at 0 K, for perfectly ordered crystals, without zero-point energy, spin–orbit coupling, a Hubbard U or long-range dispersion forces."}, "structure": {"cell": {"a": 4.796, "c": 3.39}, "sites": [["Fe", "2a", 0, 0, 0], ["F", "4f", 0.2969, 0.2969, 0]], "relaxed_in": "revPBE", "starting_structure": "a measured one from the Crystallography Open Database", "before_relaxation": {"space_group": "P4_2/mnm", "cell": {"a": 4.695, "c": 3.31}, "sites": [["Fe", "2a", 0, 0, 0], ["F", "4f", 0.301, 0.301, 0]]}}, "values": {"volume_Å3_per_atom": 12.99, "density_g_per_cm3": 4.0, "formation_energy_eV_per_atom": -1.848, "band_gap_eV": 0.52, "least_direct_gap_eV": 0.52, "magnetic_order": "antiferromagnetic", "net_spin_moment_μB_per_formula_unit": 0.0, "largest_atomic_spin_moment_μB": 3.35}, "measured": ["Measured at an unlisted temperature: a = 4.695 Å and c = 3.310 Å (Baur and Khan, Acta Crystallographica B, 1971; COD 9007536). The relaxed volume is 6.9% larger. In the measured cell, the relaxed fractional coordinates put every atom within 0.03 Å of its measured place."], "notes_on_the_results": {"notes": ["Relaxed FeF₂: space group P4_2/mnm, 6 atoms in the primitive cell, 12.99 Å³ per atom, 4.00 g/cm³", "Neighbours: Fe has 6 F (2 at 2.01 and 4 at 2.18 Å) [FeF₆ octahedron, angles 78 to 102°]. F has 3 Fe (1 at 2.01 and 2 at 2.18 Å). The shortest Fe–Fe distance is 3.39 Å.", "Formation energy: −1.848 eV per atom, from ferromagnetic bcc Fe (space group Im-3m) and F₂ molecules.", "Magnetism: antiferromagnetic, with no net moment. Spins are parallel out to 3.39 Å, and opposed in all of the Fe–Fe pairs at 3.79 Å and in none at 4.80 Å. The spins form alternating (100) layers, 2.4 Å apart. The moments within atomic spheres, whose radii are about 0.4 of each atom's shortest bond and so grow with it, are Fe ±3.35 μB.", "This is the lowest state found from nine collinear starts. On the structure relaxed from parallel spins, rougher runs with fewer k-points give the states these energies in meV per Fe, by the share of Fe–Fe pairs that are opposed: this order (none at 3.41 Å, all at 3.80 Å and none at 4.80 Å), −39; none at 3.41 Å, half at 3.80 Å and half at 4.80 Å, −20; none at 3.41 Å, half at 3.80 Å and all at 4.80 Å, −20; half at 3.41 Å, half at 3.80 Å and half at 4.80 Å, −19.6; all at 3.41 Å, half at 3.80 Å and none at 4.80 Å, −19.0; parallel, 0. With each relaxed and with the full k-points, this state lies 40 meV per Fe below parallel spins. The list leaves out further states, from −18.7 up.", "Band gap (revPBE): 0.52 eV, direct, at A."]}, "run_times": {"this_calculation": ["revPBE single point, 16 runs: from 2 s (6 atoms, 144 k-points, light settings) to 38 s (24 atoms, 54 k-points, spin-polarised, light settings) on 4 vCPUs, summing to 2.0 min.", "revPBE relaxation, 2 runs (6 atoms, spin-polarised): 28 s (216 k-points, 7 steps) and 28 s (448 k-points, 5 steps) on 4 vCPUs.", "revPBE single point with band energies, 2 runs (6 atoms, 448 k-points, spin-polarised): 19 s (bands at 264 k-points) and 21 s (bands at 11 k-points) on 4 vCPUs.", "Together these used 14 vCPU-minutes."]}}